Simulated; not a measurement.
{"formula": "Co2Al5", "space_group": "P6_3/mmc", "property": "dilute substitutional solute", "of": {"solute": "Mn"}, "method": {"name": "r²SCAN supercell, relaxed in a fixed cell and corrected for its strain", "program": "dft", "known_error": "In pure non-magnetic metals, plain r²SCAN missed 22 measured heats of solution by 0.13 eV on average and up to 0.5, 32 changes of volume by 0.6 Å³ and up to 3.8, with transition metals' the worst, and 18 bindings with a vacancy by 0.07 eV and up to 0.2, and all three heats at saturation were 0.3 to 0.7 eV too high; no compound was checked."}, "notes": ["One atom of Mn took the place of one of Co or Al in a supercell of 84 atoms that repeats every 10.7 Å, and the atoms were relaxed in the fixed cell. Each of five unlike sites was calculated.", "An element's sites are numbered in the order in which the structure lists them."], "values": {"replaces": "Co", "site": ["Co", "6h", 0.8731, 0.7462, 0.25], "heat_of_solution_from_its_element_eV": -0.34, "chemical_potential_of_the_replaced_atom_for_that_heat_from_its_element_eV": -1.24, "heat_of_solution_at_saturation_eV": 0.32, "change_of_volume_Å3_per_solute_atom": 3.8, "solute_moment_μB": 2.3}, "structure": {"cell": {"a": 7.613, "c": 7.52}, "sites": [["Co", "2c", "1/3", "2/3", 0.25], ["Co", "6h", 0.8731, 0.7462, 0.25], ["Al", "2a", 0, 0, 0], ["Al", "6h", 0.5318, 0.0636, 0.25], ["Al", "12k", 0.1938, 0.3876, 0.061]], "relaxed_in": "r²SCAN", "starting_structure": "a measured one from the Crystallography Open Database"}, "ground_state": {"method": "r²SCAN", "program": "dft", "energy_above_hull_meV_per_atom": 0, "magnetic_order": "none"}, "notes_on_the_results": {"notes": ["Its heat of solution on Co2 is −0.34 eV, counted from antiferromagnetic δ-Mn (space group Im-3m, lower in r²SCAN than its usual form), so dissolving it gives off heat. That is for the growth of the host that favours the solute most, with a chemical potential, counted from the element at 0 K, of −1.24 eV for Co, in equilibrium with solid CoAl₃ (structure by analogy). The heat would be 0.19 eV on Al2, 0.20 eV on Al1, 0.25 eV on Al3 and 0.49 eV on Co1, in the growth that favours each. So those differences needn't be site preferences. The Mn prefers the site of Co2 to that of Al2 by 0.69 eV where the host is grown poorest in Co, and the site of Co2 to that of Al2 by 0.13 eV where it is poorest in Al. At saturation the heat on Co2 is 0.32 eV, with chemical potentials, counted from the elements at 0 K, of −0.59 eV for Mn and −1.17 eV for Co, in equilibrium with solid Mn₃Al₅ from Alexandria and solid Mn₃Al₁₀ from the Materials Project. That heat depends on how stable solid Mn₃Al₅ really is, for which only a predicted structure was used. The higher the heat at saturation, the less dissolves.", "With the Mn on Co2, relaxing moves the nearest atoms: 10 Al by 0.04 Å outwards on average. The Mn ends 0.10 Å off the site, and as nearest neighbours has 10 Al at 2.48 to 2.69 Å and 2 Co at 2.77 Å. By the cell's stress and the host's bulk modulus, each atom of Mn would swell the crystal by 3.8 Å³, or 28% of a mean atom's volume. The Mn has a moment of 2.31 μB. A real solute's may fluctuate or be screened, which this calculation can't show, and its size and heat depend on it. The cell has a net moment of 2.27 μB, along the solute's. The host's largest moments, up to 0.24 μB, are on 2 Co at 2.9 Å from the solute's site.", "On Al2 the Mn would change the volume by +0.0 Å³, has a moment of 3.68 μB, and has 3 Co at 2.47 to 2.72 Å and 8 Al at 2.74 to 2.92 Å. On Al1 it would change the volume by −0.1 Å³, has a moment of 3.17 μB, and has 6 Co at 2.53 Å and 6 Al at 2.56 Å. On Al3 it would change the volume by +0.1 Å³, has a moment of 3.45 μB, and has 4 Co at 2.36 to 2.73 Å and 5 Al at 2.60 to 2.71 Å. On Co1 it would change the volume by +5.0 Å³, has a moment of 2.04 μB, and has 9 Al at 2.38 to 2.64 Å.", "No site between the atoms was calculated. Each cell was relaxed again after the Mn had been pushed 0.3 Å off its place, so that no symmetry could hold it. That gained no more than 0.02 eV. A lower form may still have been missed. Zero-point motion and the entropy of vibrations are left out."]}, "run_times": {"this_property": ["Choice of a supercell: 1 s on 16 vCPUs (AMD EPYC).", "r²SCAN single point, 13 runs: from 36 s (84 atoms, 3×3×3 k-mesh, spin-polarised) to 11 min (84 atoms, 175 k-points, spin-polarised) on 16 vCPUs (AMD EPYC), summing to 47 min.", "r²SCAN relaxation in a fixed cell, 20 runs (84 atoms, 3×3×3 k-mesh): from 14 s (4 steps) to 7.7 min (spin-polarised, 8 steps) on 16 vCPUs (AMD EPYC), summing to 41 min.", "Together these used 24 vCPU-hours.", "Its runs, timed or not, include those on the perfect crystal, but not any shared ones behind its elements' energies and its competing phases."]}}